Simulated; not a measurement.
{"formula": "Na2S5", "space_group": "Pnma", "property": "infrared spectrum", "method": {"name": "r²SCAN, from the harmonic vibrations at Γ and the Born charges", "program": "dft", "known_error": "In our tests of r²SCAN on 200 measured infrared and Raman lines of 41 crystals, half of the frequencies were within 1.6% and nine in ten within 7%, soft ones worst, but no intensity was compared with a measurement."}, "notes": ["By symmetry, the optical modes are 10Ag + 8B1g + 10B2g + 8B3g, seen in Raman spectra alone; 12B1u + 10B2u + 12B3u, seen in infrared spectra alone; and 11Au, seen in neither.", "Only a few kinds of bond are examined in naming a mode's motion, so it may also stretch others.", "The lines are at their harmonic, transverse frequencies. Stability away from Γ wasn't calculated. Intensities are areas, averaged over directions and for a mole of the formula as it's written. A relative one has the largest as 100, and is null where symmetry forbids the line. Brackets give the direction of the field that is absorbed. Only the main shares of the kinetic energy are given.", "The remaining notes are on the crystal's structure and ground state.", "The gap in r²SCAN is typically 20 to 30% too narrow, by our tests."], "caution": "Some of these results are doubtful; see the notes after them.", "structure": {"cell": {"a": 7.689, "b": 14.558, "c": 5.806}, "sites": [["Na", "4a", 0, 0, 0], ["Na", "4c", 0.0542, 0.25, 0.2085], ["S", "4c", 0.3591, 0.25, 0.7252], ["S", "8d", 0.0424, 0.6342, 0.3877], ["S", "8d", 0.2031, 0.6027, 0.6617]], "relaxed_in": "r²SCAN", "starting_structure": "a measured one from the Crystallography Open Database"}, "values": {"infrared_active_lines": 34, "strongest_line_cm-1": 174, "its_intensity_km_per_mol": 88.0, "total_intensity_km_per_mol": 700, "highest_polar_longitudinal_frequency_cm-1": 497, "lines": [{"frequency_cm-1": 39, "symmetry": "Ag", "relative_intensity": null, "raman_active": true, "kinetic_energy": "S 84%, Na 16%", "motion": "shifts S₅ groups"}, {"frequency_cm-1": 50, "symmetry": "B2g", "relative_intensity": null, "raman_active": true, "kinetic_energy": "S 84%, Na 16%", "motion": "shifts S₅ groups"}, {"frequency_cm-1": 57, "symmetry": "B2u (∥ b)", "relative_intensity": 3, "raman_active": false, "kinetic_energy": "S 65%, Na 35%", "motion": "turns S₅ groups"}, {"frequency_cm-1": 59, "symmetry": "B3u (∥ a)", "relative_intensity": 0, "raman_active": false, "kinetic_energy": "S 73%, Na 27%", "motion": "shifts S₅ groups"}, {"frequency_cm-1": 62, "symmetry": "Au", "relative_intensity": null, "raman_active": false, "kinetic_energy": "S 86%"}, {"frequency_cm-1": 66, "symmetry": "B1g", "relative_intensity": null, "raman_active": true, "kinetic_energy": "S 93%", "motion": "turns S₅ groups"}, {"frequency_cm-1": 68, "symmetry": "Ag", "relative_intensity": null, "raman_active": true, "kinetic_energy": "S 83%, Na 17%", "motion": "shifts S₅ groups"}, {"frequency_cm-1": 71, "symmetry": "B1g", "relative_intensity": null, "raman_active": true, "kinetic_energy": "S 87%", "motion": "shifts S₅ groups"}, {"frequency_cm-1": 74, "symmetry": "Au", "relative_intensity": null, "raman_active": false, "kinetic_energy": "S 77%, Na 23%"}, {"frequency_cm-1": 77, "symmetry": "B3g", "relative_intensity": null, "raman_active": true, "kinetic_energy": "S 100%", "motion": "shifts S₅ groups"}, {"frequency_cm-1": 78, "symmetry": "Au", "relative_intensity": null, "raman_active": false, "kinetic_energy": "S 68%, Na 32%"}, {"frequency_cm-1": 80, "symmetry": "B2u (∥ b)", "relative_intensity": 1, "raman_active": false, "kinetic_energy": "S 84%, Na 16%", "motion": "turns S₅ groups"}, {"frequency_cm-1": 83, "symmetry": "B3u (∥ a)", "relative_intensity": 3, "raman_active": false, "kinetic_energy": "S 67%, Na 33%", "motion": "turns S₅ groups"}, {"frequency_cm-1": 89, "symmetry": "B3g", "relative_intensity": null, "raman_active": true, "kinetic_energy": "S 81%, Na 19%", "motion": "turns S₅ groups"}, {"frequency_cm-1": 93, "symmetry": "B2u (∥ b)", "relative_intensity": 17, "raman_active": false, "kinetic_energy": "S 59%, Na 41%"}, {"frequency_cm-1": 93, "symmetry": "B1u (∥ c)", "relative_intensity": 4, "raman_active": false, "kinetic_energy": "S 57%, Na 43%", "motion": "bends S₅ groups"}, {"frequency_cm-1": 101, "symmetry": "B3g", "relative_intensity": null, "raman_active": true, "kinetic_energy": "S 99%"}, {"frequency_cm-1": 102, "symmetry": "B1u (∥ c)", "relative_intensity": 0, "raman_active": false, "kinetic_energy": "S 71%, Na 29%", "motion": "turns S₅ groups"}, {"frequency_cm-1": 104, "symmetry": "B2g", "relative_intensity": null, "raman_active": true, "kinetic_energy": "S 92%"}, {"frequency_cm-1": 105, "symmetry": "B1g", "relative_intensity": null, "raman_active": true, "kinetic_energy": "S 98%", "motion": "turns S₅ groups"}, {"frequency_cm-1": 105, "symmetry": "Au", "relative_intensity": null, "raman_active": false, "kinetic_energy": "S 71%, Na 29%"}, {"frequency_cm-1": 108, "symmetry": "B1u (∥ c)", "relative_intensity": 0, "raman_active": false, "kinetic_energy": "S 81%, Na 19%", "motion": "shifts S₅ groups"}, {"frequency_cm-1": 110, "symmetry": "Ag", "relative_intensity": null, "raman_active": true, "kinetic_energy": "S 67%, Na 33%"}, {"frequency_cm-1": 110, "symmetry": "B3u (∥ a)", "relative_intensity": 15, "raman_active": false, "kinetic_energy": "Na 51%, S 49%"}, {"frequency_cm-1": 110, "symmetry": "B2g", "relative_intensity": null, "raman_active": true, "kinetic_energy": "S 74%, Na 26%"}, {"frequency_cm-1": 124, "symmetry": "B3u (∥ a)", "relative_intensity": 5, "raman_active": false, "kinetic_energy": "Na 72%, S 28%"}, {"frequency_cm-1": 127, "symmetry": "Ag", "relative_intensity": null, "raman_active": true, "kinetic_energy": "Na 63%, S 37%"}, {"frequency_cm-1": 127, "symmetry": "B1u (∥ c)", "relative_intensity": 8, "raman_active": false, "kinetic_energy": "Na 89%"}, {"frequency_cm-1": 134, "symmetry": "B2u (∥ b)", "relative_intensity": 9, "raman_active": false, "kinetic_energy": "Na 55%, S 45%"}, {"frequency_cm-1": 135, "symmetry": "Au", "relative_intensity": null, "raman_active": false, "kinetic_energy": "Na 73%, S 27%"}, {"frequency_cm-1": 137, "symmetry": "B2g", "relative_intensity": null, "raman_active": true, "kinetic_energy": "S 60%, Na 40%"}, {"frequency_cm-1": 137, "symmetry": "B1g", "relative_intensity": null, "raman_active": true, "kinetic_energy": "S 100%", "motion": "bends S₅ groups"}, {"frequency_cm-1": 138, "symmetry": "B1u (∥ c)", "relative_intensity": 64, "raman_active": false, "kinetic_energy": "Na 77%, S 23%"}, {"frequency_cm-1": 139, "symmetry": "B3g", "relative_intensity": null, "raman_active": true, "kinetic_energy": "S 93%", "motion": "bends S₅ groups"}, {"frequency_cm-1": 139, "symmetry": "B3u (∥ a)", "relative_intensity": 12, "raman_active": false, "kinetic_energy": "Na 85%, S 15%"}, {"frequency_cm-1": 140, "symmetry": "Ag", "relative_intensity": null, "raman_active": true, "kinetic_energy": "S 95%", "motion": "bends S₅ groups"}, {"frequency_cm-1": 143, "symmetry": "B3u (∥ a)", "relative_intensity": 0, "raman_active": false, "kinetic_energy": "Na 74%, S 26%"}, {"frequency_cm-1": 147, "symmetry": "Au", "relative_intensity": null, "raman_active": false, "kinetic_energy": "Na 65%, S 35%"}, {"frequency_cm-1": 151, "symmetry": "B2g", "relative_intensity": null, "raman_active": true, "kinetic_energy": "S 62%, Na 38%"}, {"frequency_cm-1": 158, "symmetry": "Ag", "relative_intensity": null, "raman_active": true, "kinetic_energy": "Na 62%, S 38%"}, {"frequency_cm-1": 159, "symmetry": "B3g", "relative_intensity": null, "raman_active": true, "kinetic_energy": "Na 61%, S 39%"}, {"frequency_cm-1": 159, "symmetry": "Au", "relative_intensity": null, "raman_active": false, "kinetic_energy": "Na 78%, S 22%"}, {"frequency_cm-1": 159, "symmetry": "B2u (∥ b)", "relative_intensity": 75, "raman_active": false, "kinetic_energy": "Na 62%, S 38%"}, {"frequency_cm-1": 161, "symmetry": "B1u (∥ c)", "relative_intensity": 65, "raman_active": false, "kinetic_energy": "Na 74%, S 26%"}, {"frequency_cm-1": 167, "symmetry": "B1g", "relative_intensity": null, "raman_active": true, "kinetic_energy": "S 53%, Na 47%"}, {"frequency_cm-1": 174, "symmetry": "B3u (∥ a)", "relative_intensity": 100, "raman_active": false, "kinetic_energy": "Na 52%, S 48%"}, {"frequency_cm-1": 174, "symmetry": "B2u (∥ b)", "relative_intensity": 18, "raman_active": false, "kinetic_energy": "Na 69%, S 31%"}, {"frequency_cm-1": 181, "symmetry": "B1u (∥ c)", "relative_intensity": 18, "raman_active": false, "kinetic_energy": "Na 70%, S 30%"}, {"frequency_cm-1": 184, "symmetry": "B2g", "relative_intensity": null, "raman_active": true, "kinetic_energy": "Na 68%, S 32%"}, {"frequency_cm-1": 187, "symmetry": "Au", "relative_intensity": null, "raman_active": false, "kinetic_energy": "Na 61%, S 39%"}, {"frequency_cm-1": 191, "symmetry": "B2u (∥ b)", "relative_intensity": 50, "raman_active": false, "kinetic_energy": "Na 71%, S 29%"}, {"frequency_cm-1": 192, "symmetry": "B1u (∥ c)", "relative_intensity": 23, "raman_active": false, "kinetic_energy": "Na 61%, S 39%"}, {"frequency_cm-1": 204, "symmetry": "B3u (∥ a)", "relative_intensity": 29, "raman_active": false, "kinetic_energy": "Na 72%, S 28%"}, {"frequency_cm-1": 207, "symmetry": "B3g", "relative_intensity": null, "raman_active": true, "kinetic_energy": "S 88%", "motion": "bends S₅ groups"}, {"frequency_cm-1": 213, "symmetry": "B1g", "relative_intensity": null, "raman_active": true, "kinetic_energy": "S 70%, Na 30%", "motion": "bends S₅ groups"}, {"frequency_cm-1": 218, "symmetry": "Au", "relative_intensity": null, "raman_active": false, "kinetic_energy": "S 76%, Na 24%", "motion": "bends S₅ groups"}, {"frequency_cm-1": 219, "symmetry": "B2u (∥ b)", "relative_intensity": 19, "raman_active": false, "kinetic_energy": "S 72%, Na 28%", "motion": "bends S₅ groups"}, {"frequency_cm-1": 219, "symmetry": "B2g", "relative_intensity": null, "raman_active": true, "kinetic_energy": "S 98%", "motion": "bends S₅ groups"}, {"frequency_cm-1": 223, "symmetry": "B1u (∥ c)", "relative_intensity": 23, "raman_active": false, "kinetic_energy": "S 91%", "motion": "bends S₅ groups"}, {"frequency_cm-1": 223, "symmetry": "Ag", "relative_intensity": null, "raman_active": true, "kinetic_energy": "S 99%", "motion": "bends S₅ groups"}, {"frequency_cm-1": 227, "symmetry": "B3u (∥ a)", "relative_intensity": 3, "raman_active": false, "kinetic_energy": "S 94%", "motion": "bends S₅ groups"}, {"frequency_cm-1": 274, "symmetry": "Ag", "relative_intensity": null, "raman_active": true, "kinetic_energy": "S 97%", "motion": "bends S₅ groups"}, {"frequency_cm-1": 277, "symmetry": "B3u (∥ a)", "relative_intensity": 18, "raman_active": false, "kinetic_energy": "S 94%", "motion": "bends S₅ groups"}, {"frequency_cm-1": 277, "symmetry": "B2g", "relative_intensity": null, "raman_active": true, "kinetic_energy": "S 99%", "motion": "bends S₅ groups"}, {"frequency_cm-1": 283, "symmetry": "B1u (∥ c)", "relative_intensity": 7, "raman_active": false, "kinetic_energy": "S 95%", "motion": "bends S₅ groups"}, {"frequency_cm-1": 388, "symmetry": "B3g", "relative_intensity": null, "raman_active": true, "kinetic_energy": "S 100%", "motion": "stretches S–S antisymmetrically"}, {"frequency_cm-1": 388, "symmetry": "B2u (∥ b)", "relative_intensity": 18, "raman_active": false, "kinetic_energy": "S 100%", "motion": "stretches S–S antisymmetrically"}, {"frequency_cm-1": 390, "symmetry": "Au", "relative_intensity": null, "raman_active": false, "kinetic_energy": "S 100%", "motion": "stretches S–S antisymmetrically"}, {"frequency_cm-1": 390, "symmetry": "B1g", "relative_intensity": null, "raman_active": true, "kinetic_energy": "S 100%", "motion": "stretches S–S antisymmetrically"}, {"frequency_cm-1": 439, "symmetry": "Ag", "relative_intensity": null, "raman_active": true, "kinetic_energy": "S 100%", "motion": "stretches S–S symmetrically"}, {"frequency_cm-1": 439, "symmetry": "B3u (∥ a)", "relative_intensity": 2, "raman_active": false, "kinetic_energy": "S 100%", "motion": "stretches S–S symmetrically"}, {"frequency_cm-1": 441, "symmetry": "B2g", "relative_intensity": null, "raman_active": true, "kinetic_energy": "S 100%", "motion": "stretches S–S symmetrically"}, {"frequency_cm-1": 442, "symmetry": "B1u (∥ c)", "relative_intensity": 1, "raman_active": false, "kinetic_energy": "S 100%", "motion": "stretches S–S symmetrically"}, {"frequency_cm-1": 480, "symmetry": "B3g", "relative_intensity": null, "raman_active": true, "kinetic_energy": "S 100%", "motion": "stretches S–S"}, {"frequency_cm-1": 482, "symmetry": "B2u (∥ b)", "relative_intensity": 91, "raman_active": false, "kinetic_energy": "S 100%", "motion": "stretches S–S"}, {"frequency_cm-1": 485, "symmetry": "Au", "relative_intensity": null, "raman_active": false, "kinetic_energy": "S 100%", "motion": "stretches S–S"}, {"frequency_cm-1": 487, "symmetry": "B1g", "relative_intensity": null, "raman_active": true, "kinetic_energy": "S 100%", "motion": "stretches S–S"}, {"frequency_cm-1": 488, "symmetry": "B2g", "relative_intensity": null, "raman_active": true, "kinetic_energy": "S 100%", "motion": "stretches S–S"}, {"frequency_cm-1": 492, "symmetry": "Ag", "relative_intensity": null, "raman_active": true, "kinetic_energy": "S 100%", "motion": "stretches S–S"}, {"frequency_cm-1": 492, "symmetry": "B1u (∥ c)", "relative_intensity": 67, "raman_active": false, "kinetic_energy": "S 100%", "motion": "stretches S–S"}, {"frequency_cm-1": 494, "symmetry": "B3u (∥ a)", "relative_intensity": 25, "raman_active": false, "kinetic_energy": "S 100%", "motion": "stretches S–S"}]}, "measured": ["The measured highest Raman-active phonon that isn't an LO mode is 488 cm⁻¹, by Raman spectroscopy, on a powder (Zhang, thesis, 2019).", "A measured frequency includes anharmonicity, which a harmonic one leaves out, and a mode that the measurement doesn't see can lie higher."], "ground_state": {"method": "r²SCAN", "program": "dft", "energy_above_hull_meV_per_atom": 0, "magnetic_order": "none"}, "notes_on_the_results": {"notes": ["The second strongest line, at 482 cm⁻¹, is 91% as strong as the strongest, so a small error could make them change places.", "The Born charges, as means over directions and each element's atoms, are 1.14 for Na and −0.46 for S. A line's dipole needn't follow from the mean Born charges, since their principal values run from 0.69 to 1.52 for Na and from −1.50 to 0.76 for S."]}, "run_times": {"this_property": ["r²SCAN DFPT Γ-point phonons, permittivity and Born charges with their ground state (28 atoms, 24 k-points, further k-points of its own for the field's response): 77 s on 16 vCPUs (AMD EPYC)."]}}